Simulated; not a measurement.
{"formula": "Ce2W2N5H", "space_group": "Amm2", "property": "Bader charges", "method": {"name": "r²SCAN, with Bader's analysis of the density", "program": "our DFT code", "known_error": "In our tests on over 100 crystals, our DFT code's and VASP's mean charges of an element differed by 0.01 e in the median, and by about 0.3 e at most, in perchlorates, where our DFT code's match a calculation with all the electrons."}, "notes": ["Sites are numbered by element in the order of the structure's list, and are given only where an element's atoms differ by 0.05 e or more.", "A range is over the atoms of one site, which the magnetic order or its distortion makes unlike.", "A Bader charge is not an oxidation state: in a salt it's usually smaller, and in an alloy it also counts how the atoms share the space.", "Our own script averages the atoms' charges, and gives any maximum of the density on a bond between two like atoms of a non-metal or metalloid to those atoms.", "Electrons between the atoms, as in an electride, count as an atom's unless the density has a maximum there.", "The values leave out spin–orbit coupling.", "The remaining notes are on the crystal's structure and ground state.", "r²SCAN leaves the 4f electron of trivalent Ce at the Fermi level, which can make an insulator a metal. A partly filled 4f shell has several states in r²SCAN, and a calculation can end in one that is up to 0.1 eV per atom above the lowest.", "r²SCAN can give a metal moments that are too large, or that the real one lacks, and can choose the wrong order."], "caution": "The crystal's structure or ground state is in some doubt; see the notes after the results.", "structure": {"cell": {"a": 3.994, "b": 7.571, "c": 7.984}, "sites": [["Ce", "2a", 0, 0, 0], ["Ce", "2a", 0, 0, 0.483], ["W", "4e", 0.5, 0.2491, 0.7385], ["N", "2b", 0.5, 0, 0.2023], ["N", "4d", 0, 0.2228, 0.7421], ["N", "4e", 0.5, 0.2111, 0.4917], ["H", "2b", 0.5, 0, 0.8149]], "relaxed_in": "r²SCAN", "starting_structure": "a calculated one, made by putting other elements into a structure from the Materials Project or the Crystallography Open Database and relaxing it with the learned potential PET-OMat"}, "values": {"mean_charges_e": {"Ce": 1.94, "W": 2.27, "N": -1.57, "H": -0.59}, "charges_of_unlike_sites_e": {"Ce1": 1.92, "Ce2": 1.96, "W": {"from": 2.21, "to": 2.32}, "N1": -1.5, "N2": -1.6, "N3": -1.57}, "mean_basin_volumes_Å3": {"Ce": 17.1, "W": 10.5, "N": 11.9, "H": 6.0}}, "ground_state": {"method": "r²SCAN", "program": "our DFT code", "energy_above_hull_meV_per_atom": 0, "magnetic_order": "ferromagnetic", "kind_of_order_is_decided_in_this_method": false}, "notes_on_the_results": {"notes": ["The remaining notes are on the crystal's structure and ground state.", "The magnetic order is undecided, since an order that lay near or below parallel spins in rougher runs has no final run on this structure.", "A distortion to a lower symmetry strains the crystal by up to 0.3% and shifts atoms by up to 0.08 Å, which is averaged out in the structure that is given."]}, "run_times": {"this_property": ["Our DFT code, r²SCAN single point with Bader charges (20 atoms, 512 k-points, spin-polarised): 20 min on 16 vCPUs (Intel Xeon)."]}}